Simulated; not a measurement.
{"formula": "Ba2SrO3", "space_group": "P-3m1", "property": "dielectric response", "method": {"name": "r²SCAN perturbation theory, at 0 K", "program": "dft", "known_error": "In our tests against measurements, in r²SCAN, electronic permittivities of main-group and closed-shell compounds were typically 4% too high (65 crystals), and static ones from 20 to 40 were 16% off (20, mostly measured at room temperature)."}, "notes": ["The indices and the reflectance, at normal incidence, hold well below the gap and above the vibrations, and the polarisability is by Clausius and Mossotti's relation. A single permittivity is a mean over directions, and the single index and the reflectance follow from the mean electronic permittivity. The principal indices are listed lowest first, and the birefringence is their spread.", "Tensors have x along a and y in the plane of a and b, and a Born tensor is that of the atom at its site's listed position, with a row for each direction of the field. An element's sites are numbered in the structure's order.", "The listed frequencies are harmonic, at Γ and transverse, with each degenerate set given once. Stability away from Γ wasn't calculated.", "The remaining notes are on the crystal's structure and ground state.", "The gap in r²SCAN is typically 20 to 30% too narrow, by our tests."], "structure": {"cell": {"a": 3.822, "c": 9.419}, "sites": [["Ba", "2d", "1/3", "2/3", 0.3265], ["Sr", "1a", 0, 0, 0], ["O", "1b", 0, 0, 0.5], ["O", "2d", "1/3", "2/3", 0.8467]], "relaxed_in": "r²SCAN", "starting_structure": "a calculated one from the Open Quantum Materials Database"}, "values": {"static_permittivity": 35.7, "electronic_permittivity": 3.79, "ionic_permittivity": 31.9, "refractive_index": 1.95, "principal_refractive_indices": [1.947, 1.948, 1.948], "birefringence": 0.001, "reflectance_below_the_gap": 0.103, "electronic_polarisability_Å3_per_formula_unit": 13.7, "static_permittivity_tensor": [[36.4, 0, 0], [0, 36.4, 0], [0, 0, 34.3]], "electronic_permittivity_tensor": [[3.79, 0, 0], [0, 3.79, 0], [0, 0, 3.79]], "born_charges_e": [{"site": "Ba", "mean": 2.7}, {"site": "Sr", "mean": 2.46, "tensor": [[2.43, 0, 0], [0, 2.43, 0], [0, 0, 2.52]]}, {"site": "O1", "mean": -2.7, "tensor": [[-2.69, 0, 0], [0, -2.69, 0], [0, 0, -2.7]]}, {"site": "O2", "mean": -2.58, "tensor": [[-2.57, 0, 0], [0, -2.57, 0], [0, 0, -2.61]]}], "infrared_active_frequencies_cm-1": [72, 138, 140, 171, 209, 414], "permittivity_that_each_adds": [2.0, 9.16, 19.5, 0.99, 0.19, 0.0], "other_optical_frequencies_cm-1": [58, 143, 220, 407], "highest_polar_longitudinal_frequency_cm-1": 427}, "ground_state": {"method": "r²SCAN", "program": "dft", "energy_above_hull_meV_per_atom": 21, "magnetic_order": "none"}, "notes_on_the_results": {"notes": ["Of the 31.9 that the ions add to the mean permittivity, 19.5 comes from the vibration at 140 cm⁻¹ (kinetic energy 85% O and 11% Sr) and 9.16 from that at 138 cm⁻¹ (80% O and 19% Ba). The lowest vibration that adds 0.1 or more is at 72 cm⁻¹ (66% Sr and 29% Ba), and adds 2.00. The polar vibrations' mean frequency, weighted by what each adds and taken over inverse squares, is 129 cm⁻¹.", "The lowest optical vibration's kinetic energy is 100% Ba, and the highest one's 94% O.", "The structure's symmetry forbids piezoelectricity."]}, "run_times": {"this_property": ["r²SCAN DFPT Γ-point phonons, permittivity and Born charges with their ground state (6 atoms, 144 k-points, further k-points of its own for the field's response): 15 s on 16 vCPUs (AMD EPYC)."]}}